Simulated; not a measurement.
{"title": "Electromigration barriers: the Si adatom on NbSi2(10-10)", "crystal": {"formula": "NbSi2", "structure": "C40", "space group": "P6_222 (180)", "r²SCAN conventional cell's edges in Å, and its angles": [4.794, 4.794, 6.582, 90.0, 90.0, 120.0]}, "face": "A bare cut whose top atoms have shifted to the lowest form that was found within its own cell, 0.12 J/m² under the relaxed ideal cut in r²SCAN. The learned potentials PET-MAD and PET-OMat proposed such forms, and DFT relaxed their lowest few. Such a form can have a whole layer shifted, or two atoms exchanged. There was no search for a wider reconstruction or for segregation. It has Si outermost. The face was chosen before that search, among relaxed ideal cuts. Of this plane's 6 cuts this was the lowest in r²SCAN, at the exact composition. Those cuts are all between whole layers. A face with only part of its top layer wasn't among them, and can be lower.", "method": "Plane-wave PAW DFT, in a periodic slab of 84 atoms, 9.1 Å thick, with its lowest layers held, about 15 Å of vacuum and a dipole correction, at the perfect crystal's lattice at 0 K, with no spin–orbit coupling or zero-point energy. The learned potential PET-MAD proposed the starting structures, and gives none of the values. Structures and vibrations are r²SCAN's, without spin, with 0.25 eV of Gaussian smearing and k-points about 0.24 Å⁻¹ apart. Energies are single points on an interpolated mesh that is twice as fine, extrapolated from 0.15 eV of smearing to none, each with a search for lower electronic and magnetic states at 0.27 Å⁻¹. PBEsol and RPBE take those structures, scaled to their own volumes of the crystal. The smooth cutoff's middle is 360 eV in r²SCAN and 360 eV in the others. The vibrations of form 3, the saddle of hop 2, the saddle of hop 3, the saddle of hop 5, the saddle of hop 7 and the saddle of hop 8 were run separately, in 27 minutes on an H100, and aren't among its listed runs.", "lab_check": "This method missed its lab check. The main method differed from 11 measured barriers of a metal's own adatom, on faces of Al, Cu, Ir, Rh and W, by 22% on average (9 too high), and gave no value for 1 more. Our limit for passing is 20%. Vacancies, formation energies and compounds' faces are unchecked.", "our_tests": "In r²SCAN, on pure metals, larger slabs moved 47 defects' easiest barriers on average by 5% of their mean size (0.29 eV at most, and 8 by over 10%), their formation energies by 10% (0.22 eV, and 22), and 39 activation energies by 4% (0.28 eV, and 7). Denser k-points moved barriers and activation energies by under 1% on average, and δD's prefactor by up to twofold. Compounds' faces weren't tested so. A search can miss a lower form or route. ", "about": "As this defect travels it carries 1 Si atom with it. A migration barrier is the highest saddle of the lowest route found on which the defect advances without end, over the lowest form that has the same atoms, which needn't lie on that route. How much it carries depends on its number too, so the activation energy adds its formation energy, with atoms taken from or given to the bulk. That is an effective energy at 300 °C, with the chemical potentials that the bulk's single defects set at the exact composition. δD is its number per area in equilibrium, with its vibrations' entropy, times its diffusion coefficient and an atom's volume, on a terrace with no steps or thermal expansion. Neither δD nor the activation energy is given where it forms for under 0.15 eV in this slab, since a face with so cheap a defect wouldn't stay in this form. Rates are from classical harmonic transition-state theory, with the forms in equilibrium with each other, and are poor for barriers under about 0.15 eV. All methods use r²SCAN's vibrations of all the free atoms, in which any mode under 1.0 THz counts as that, but for a saddle's unstable one. Diffusion is that of a walk on the listed hops. A hop with no prefactor of its own takes that of r²SCAN's limiting one, and a form with no vibrations of its own takes the entropy of r²SCAN's lowest. The walk's count of parallel paths can be threefold off. The temperatures stand for a working chip, an accelerated test and the hottest step in making its wiring, at zero pressure. The current's force isn't calculated here. Lengths are in Å, volumes in Å³, charges in e and moments in μB. Directions have three indices. Bader charges are rough, and are left out where the program found their basins unstable. In r²SCAN the Si adatom on (10-10) rests at 0 K as Si vacancy and 2 × Si adatom, which is 0.23 eV lower, and its barrier counts from there.", "search": {"about": "The potential tried the extra atom's hops, alone and in exchange with a neighbour. The defect could have at most two further misplaced atoms or empty sites, within about 5 Å, and no deeper than 1.6 Å. It sought no saddle over 7 eV. r²SCAN screened the likely hops by single points, and refined the lowest routes by climbing-image elastic bands.", "on the potential": {"forms": 12, "elastic bands": 622}, "in r²SCAN": {"single points": 41, "relaxations": 5, "elastic bands": 9}}, "effective formation energy of its lowest form, eV": {"r²SCAN": -0.04, "PBEsol": 0.03, "RPBE": -0.04, "spread": "0.07 eV"}, "supercell": [[9.5885, -6.5818, 0.0], [9.5885, 6.5819, 0.0], [0.0, 0.0, 24.0]], "top layers of the clean face, in r²SCAN": {"Si": {"mean Bader charge": -0.33}, "Nb": {"mean Bader charge": 0.95}}, "forms, with energies over each method's lowest": [{"form": 1, "energy, eV": {"r²SCAN": 0.0, "PBEsol": 0.01, "RPBE": 0.0}, "in r²SCAN": {"parts": [{"part": "Si vacancy", "site's depth under the top": 0.0, "neighbours": {"Si": "1 at 2.27, 1 at 2.33, 1 at 2.38, 1 at 2.44, 1 at 2.49", "Nb": "1 at 2.96, 1 at 2.97"}, "neighbours in the perfect cell": {"Si": "1 at 2.45, 1 at 2.47, 1 at 2.52, 1 at 2.59", "Nb": "2 at 2.92"}, "neighbours' mean Bader charges": {"Si": -0.37, "Nb": 0.91}}, {"part": "Si adatom", "height over the top": 1.03, "straight beneath": "no atom", "neighbours": {"Si": "2 at 2.27", "Nb": "1 at 2.96, 1 at 3.08"}, "Bader charge": -0.08}, {"part": "Si adatom", "height over the top": -0.25, "straight beneath": "Si, 2.7 down", "neighbours": {"Si": "1 at 2.26, 1 at 2.48, 1 at 2.69", "Nb": "1 at 2.57, 1 at 2.73, 1 at 2.81"}, "Bader charge": -0.27}], "the parts' distances from each other": [4.21, 2.27, 2.26], "structure": {"elements, in order": "Si24Nb12Si37Nb12", "positions": [[2.3971, 1.097, 6.5], [10.8458, -3.291, 7.1581], [13.1254, -1.0969, 7.1581], [10.8458, -1.097, 8.4742], [13.1254, -3.2909, 8.4742], [2.3971, 1.097, 9.1323], [7.1913, 1.097, 6.5], [6.0515, 3.2909, 7.1581], [8.3311, 5.4849, 7.1581], [15.64, -1.097, 8.4742], [8.3311, 3.2909, 8.4742], [7.1913, 1.097, 9.1323], [11.9856, 1.097, 6.5], [10.8458, 3.2909, 7.1581], [3.5369, -1.097, 7.1581], [10.8458, 5.4849, 8.4742], [13.1254, 3.2909, 8.4742], [11.9856, 1.097, 9.1323], [16.7798, 1.097, 6.5], [6.0515, -3.291, 7.1581], [8.3311, -1.0969, 7.1581], [6.0515, -1.097, 8.4742], [8.3311, -3.2909, 8.4742], [16.7798, 1.097, 9.1323], [9.5885, -5.4848, 7.8162], [13.1842, -1.0969, 9.8921], [10.7871, -3.291, 9.8921], [4.7942, 1.097, 7.8162], [8.3899, 5.4849, 9.8921], [5.9928, 3.2909, 9.8921], [9.5885, 1.097, 7.8162], [3.5957, -1.097, 9.8921], [10.7871, 3.2909, 9.8921], [14.3827, 1.097, 7.8162], [8.3899, -1.0969, 9.8921], [5.9928, -3.291, 9.8921], [9.5899, -5.4886, 10.6083], [13.2475, -3.2825, 11.3309], [10.7407, -1.1026, 11.3232], [13.2418, -1.1072, 12.6242], [10.7167, -3.2995, 12.6622], [9.5738, -5.4968, 13.2688], [2.3012, 1.0867, 14.6621], [8.3795, -0.9561, 15.3061], [14.4741, 1.1928, 15.5601], [4.7943, 1.0981, 10.5459], [8.4499, 3.2958, 11.3298], [15.5258, -1.1122, 11.3279], [8.4884, 5.4944, 12.612], [5.9589, 3.2943, 12.7582], [4.7693, 1.1288, 13.1089], [7.0984, 1.1695, 14.7036], [13.3098, -0.9231, 15.3231], [11.8633, -2.0952, 16.6274], [9.587, 1.1, 10.5519], [13.2516, 3.2928, 11.3347], [10.7459, 5.4713, 11.3319], [3.6533, -1.0881, 12.6162], [10.7384, 3.2707, 12.7476], [9.5688, 1.0884, 13.132], [11.9204, 1.1484, 14.7097], [8.4735, 5.5464, 15.1811], [4.7354, 1.0926, 15.5993], [14.3927, 1.0975, 10.5546], [8.4385, -3.2924, 11.3332], [5.9307, -1.1142, 11.3286], [8.4484, -1.0804, 12.6091], [5.9426, -3.2915, 12.7559], [14.3754, 1.1053, 13.1235], [16.9203, 1.1026, 14.8057], [3.6376, -1.0515, 15.3145], [9.5746, 1.1249, 15.6156], [1.0283, 3.1022, 15.3445], [2.3914, 1.1073, 11.9363], [10.819, -1.0824, 14.0487], [13.1188, -3.3057, 14.083], [7.1735, 1.1004, 11.9398], [15.6267, -1.0096, 14.0063], [8.3601, 3.2566, 14.0209], [11.981, 1.1016, 11.9545], [10.8336, 5.4989, 14.0233], [13.1768, 3.2656, 14.0331], [16.7734, 1.0821, 11.976], [5.9959, -1.0015, 14.0156], [8.401, -3.2473, 14.0576]]}}}, {"form": 2, "energy, eV": {"r²SCAN": 0.23, "PBEsol": 0.08, "RPBE": 0.22}, "in r²SCAN": {"parts": [{"part": "Si adatom", "height over the top": -0.05, "straight beneath": "Si, 2.9 down", "neighbours": {"Si": "1 at 2.41, 1 at 2.58, 1 at 2.88", "Nb": "1 at 2.71, 2 at 2.78"}}]}}, {"form": 3, "energy, eV": {"r²SCAN": 0.29, "PBEsol": 0.0, "RPBE": 0.26}, "in r²SCAN": {"parts": [{"part": "Si vacancy", "site's depth under the top": 0.0}, {"part": "Si adatom", "height over the top": -0.16, "straight beneath": "Si, 2.8 down", "neighbours": {"Si": "1 at 2.44, 1 at 2.56, 1 at 2.79", "Nb": "1 at 2.67, 1 at 2.73, 1 at 2.75"}}, {"part": "Si adatom", "height over the top": -0.49, "straight beneath": "Si, 2.5 down", "neighbours": {"Si": "1 at 2.42, 1 at 2.52, 1 at 2.88", "Nb": "1 at 2.53, 1 at 2.67, 1 at 2.73"}}], "the parts' distances from each other": [5.74, 2.31, 4.91], "its vibrations' entropy over form 1's, in k": 2.1, "its share of these defects at 300 °C": 0.02}}, {"form": 4, "energy, eV": {"r²SCAN": 0.83, "PBEsol": 0.88, "RPBE": 0.72}, "in r²SCAN": {"parts": [{"part": "Si adatom", "height over the top": 1.26, "straight beneath": "no atom", "neighbours": {"Si": "1 at 2.29, 1 at 2.35", "Nb": "1 at 2.90"}}]}}, {"form": 5, "energy, eV": {"r²SCAN": 0.89, "PBEsol": 0.97, "RPBE": 0.83}, "in r²SCAN": {"parts": [{"part": "Si adatom", "height over the top": 1.03, "straight beneath": "no atom", "neighbours": {"Si": "1 at 2.33, 1 at 2.43", "Nb": "1 at 2.74"}}]}}], "hops, with energies likewise": [{"hop": 1, "from form": 2, "to form": 3, "moves": ["Si goes 2.23 Å, from Si's site to off the sites"], "saddle, eV": {"r²SCAN": 0.9, "PBEsol": 0.64, "RPBE": 0.8}}, {"hop": 2, "from form": 2, "to form": 4, "moves": ["Si goes 3.16 Å"], "saddle, eV": {"r²SCAN": 1.14, "PBEsol": 1.12, "RPBE": 1.02}, "r²SCAN Vineyard prefactor from form 1, THz": 24.0}, {"hop": 3, "from form": 5, "to form": 2, "moves": ["Si goes 2.92 Å"], "saddle, eV": {"r²SCAN": 1.2, "PBEsol": 1.18, "RPBE": 1.08}, "r²SCAN Vineyard prefactor from form 1, THz": 47.0, "note": "To within 0.15 Å, its saddle is also that of hop 4, and they share its rate in the diffusion."}, {"hop": 4, "from form": 2, "to form": 2, "moves": ["Si goes 4.79 Å"], "saddle, eV": {"r²SCAN": 1.2, "PBEsol": 1.18, "RPBE": 1.08}, "r²SCAN Vineyard prefactor from form 1, THz": 48.0, "note": "To within 0.15 Å, its saddle is also that of hop 3, and they share its rate in the diffusion."}, {"hop": 5, "from form": 2, "to form": 1, "moves": ["Si goes 2.28 Å, from Si's site to off the sites", "Si goes 2.02 Å"], "saddle, eV": {"r²SCAN": 1.19, "PBEsol": 0.98, "RPBE": 1.03}, "r²SCAN Vineyard prefactor from form 1, THz": 31.0}, {"hop": 6, "from form": 4, "to form": 2, "moves": ["Si goes 2.21 Å, from off the sites to Si's site", "Si goes 2.19 Å, from Si's site to off the sites"], "saddle, eV": {"r²SCAN": 1.22, "PBEsol": 1.13, "RPBE": 1.08}, "r²SCAN Vineyard prefactor from form 1, THz": 17.0}, {"hop": 7, "from form": 1, "to form": 3, "moves": ["Si goes 4.1 Å"], "saddle, eV": {"r²SCAN": 1.24, "PBEsol": 1.09, "RPBE": 1.1}, "r²SCAN Vineyard prefactor from form 1, THz": 34.0}, {"hop": 8, "from form": 2, "to form": 5, "moves": ["Si goes 2.55 Å"], "saddle, eV": {"r²SCAN": 1.25, "PBEsol": 1.18, "RPBE": 1.14}, "r²SCAN Vineyard prefactor from form 1, THz": 21.0}], "directions": {"along [010]": {"the hops in one period of r²SCAN's route, each in some orientation and sense": [4], "limiting hop": {"r²SCAN": 4, "PBEsol": 7, "RPBE": 4}, "migration barrier, eV": {"r²SCAN": 1.2, "PBEsol": 1.09, "RPBE": 1.08, "spread": "0.12 eV, or 11% of their mean size"}, "form 1 isn't on this route, whose barrier from its own lowest form is, in eV": {"r²SCAN": 0.97, "PBEsol": 1.1, "RPBE": 0.86}, "each method's limiting saddle over the plain Si adatom on (10-10), eV": {"r²SCAN": 0.97, "PBEsol": 1.01, "RPBE": 0.86}, "rates": {"r²SCAN unstable mode, i THz": 2.3, "r²SCAN Vineyard prefactor from form 1, in the fixed cell, THz": 48.0, "prefactor in a method with another limiting hop or lowest form, from r²SCAN's vibrations of those, as used, THz": {"PBEsol": 4.3}, "log10 of the passages over one such saddle each way, per second, over the number of defects in the lowest form": {"100 °C": {"r²SCAN": -2.6, "PBEsol": -2.2, "RPBE": -1.0, "spread": 1.6}, "300 °C": {"r²SCAN": 3.1, "PBEsol": 3.0, "RPBE": 4.1, "spread": 1.1}, "400 °C": {"r²SCAN": 4.7, "PBEsol": 4.4, "RPBE": 5.6, "spread": 1.2}}}, "log10 of the defect's own diffusion coefficient at 300 °C, in cm²/s": {"r²SCAN": -11.5, "PBEsol": -11.6, "RPBE": -10.4}, "limiting saddle, in r²SCAN": {"moving atoms": [{"element": "Si", "off the straight line": 1.08, "neighbours": {"Si": "1 at 2.42, 1 at 2.56", "Nb": "1 at 2.62"}, "Bader charge": -0.04}], "structure": {"elements, in order": "Si24Nb12Si37Nb12", "positions": [[2.3971, 1.097, 6.5], [10.8458, -3.291, 7.1581], [13.1254, -1.0969, 7.1581], [10.8458, -1.097, 8.4742], [13.1254, -3.2909, 8.4742], [2.3971, 1.097, 9.1323], [7.1913, 1.097, 6.5], [6.0515, 3.2909, 7.1581], [8.3311, 5.4849, 7.1581], [15.64, -1.0969, 8.4742], [8.3311, 3.2909, 8.4742], [7.1913, 1.097, 9.1323], [11.9856, 1.097, 6.5], [10.8458, 3.2909, 7.1581], [3.5369, -1.097, 7.1581], [10.8458, 5.4849, 8.4742], [13.1254, 3.2909, 8.4742], [11.9856, 1.097, 9.1323], [16.7798, 1.097, 6.5], [6.0515, -3.291, 7.1581], [8.3311, -1.0969, 7.1581], [6.0515, -1.097, 8.4742], [8.3311, -3.291, 8.4742], [16.7798, 1.097, 9.1323], [9.5885, -5.4848, 7.8162], [13.1842, -1.0969, 9.8921], [10.7871, -3.291, 9.8921], [4.7942, 1.097, 7.8162], [8.3899, 5.4849, 9.8921], [5.9928, 3.2909, 9.8921], [9.5885, 1.097, 7.8162], [3.5957, -1.097, 9.8921], [10.7871, 3.2909, 9.8921], [14.3827, 1.097, 7.8162], [8.3899, -1.097, 9.8921], [5.9928, -3.291, 9.8921], [9.5894, -5.4846, 10.5502], [13.2408, -3.2929, 11.2967], [10.7295, -1.1131, 11.3345], [13.2412, -1.1022, 12.6199], [10.7219, -3.2915, 12.737], [9.5702, -5.4795, 13.1198], [2.3611, 1.1342, 14.7192], [8.4194, -1.0314, 15.3034], [14.4006, 1.0957, 15.6152], [4.8042, 1.0907, 10.5497], [8.4557, 3.2986, 11.3316], [15.5247, -1.1091, 11.3306], [8.4423, 5.4868, 12.6182], [5.956, 3.2948, 12.7154], [4.7823, 1.1068, 13.1104], [7.1364, 1.1437, 14.723], [13.2262, -1.0439, 15.4281], [9.5687, -5.4671, 15.5939], [9.5929, 1.0973, 10.5563], [13.2419, 3.2959, 11.3405], [10.7326, 5.4677, 11.3352], [3.6559, -1.0957, 12.6304], [10.741, 3.2876, 12.7606], [9.5739, 1.1011, 13.1332], [11.9247, 1.1352, 14.7229], [8.4262, 5.5517, 15.3086], [4.7845, 1.229, 15.6047], [14.3822, 1.0983, 10.5592], [8.4461, -3.2838, 11.3323], [5.9412, -1.1163, 11.3353], [8.4441, -1.0962, 12.6203], [5.9451, -3.3009, 12.7635], [14.3699, 1.0917, 13.1386], [16.7362, 1.1158, 14.7028], [3.6416, -0.9935, 15.2931], [9.5691, 1.1068, 15.608], [3.9515, 3.4385, 16.5946], [2.3873, 1.0922, 11.9476], [10.7999, -1.0396, 14.0344], [13.1642, -3.3107, 14.0083], [7.1838, 1.1004, 11.9573], [15.5822, -1.0527, 14.0368], [8.3768, 3.267, 14.0314], [11.9772, 1.0965, 11.9653], [10.8064, 5.5557, 14.0296], [13.1712, 3.2622, 14.0483], [16.7705, 1.0994, 11.947], [6.0094, -1.0354, 14.0223], [8.3731, -3.3201, 14.0354]]}}}, "across [010]": {"the hops in one period of r²SCAN's route, each in some orientation and sense": [6, 2], "limiting hop": {"r²SCAN": 6, "PBEsol": 6, "RPBE": 6}, "migration barrier, eV": {"r²SCAN": 1.22, "PBEsol": 1.13, "RPBE": 1.08, "spread": "0.14 eV, or 12% of their mean size"}, "form 1 isn't on this route, whose barrier from its own lowest form is, in eV": {"r²SCAN": 0.99, "PBEsol": 1.05, "RPBE": 0.86}, "rates": {"r²SCAN unstable mode, i THz": 3.1, "r²SCAN Vineyard prefactor from form 1, in the fixed cell, THz": 17.0, "prefactor in a method with another limiting hop or lowest form, from r²SCAN's vibrations of those, as used, THz": {"PBEsol": 2.2}, "log10 of the passages over one such saddle each way, per second, over the number of defects in the lowest form": {"100 °C": {"r²SCAN": -3.3, "PBEsol": -2.9, "RPBE": -1.4, "spread": 1.9}, "300 °C": {"r²SCAN": 2.5, "PBEsol": 2.4, "RPBE": 3.7, "spread": 1.3}, "400 °C": {"r²SCAN": 4.1, "PBEsol": 3.9, "RPBE": 5.1, "spread": 1.2}}}, "log10 of the defect's own diffusion coefficient at 300 °C, in cm²/s": {"r²SCAN": -11.9, "PBEsol": -12.2, "RPBE": -10.8}, "limiting saddle, in r²SCAN": {"moving atoms": [{"element": "Si", "off the straight line": 0.26, "neighbours": {"Si": "1 at 2.34, 1 at 2.45, 1 at 2.83", "Nb": "1 at 2.72"}, "Bader charge": -0.02}, {"element": "Si", "off the straight line": 0.12, "neighbours": {"Si": "1 at 2.41, 1 at 2.45, 1 at 2.64, 1 at 3.01", "Nb": "1 at 2.53"}, "Bader charge": -0.15}], "structure": {"elements, in order": "Si24Nb12Si37Nb12", "positions": [[2.3971, 1.097, 6.5], [10.8458, -3.291, 7.1581], [13.1254, -1.0969, 7.1581], [10.8458, -1.097, 8.4742], [13.1254, -3.2909, 8.4742], [2.3971, 1.097, 9.1323], [7.1913, 1.097, 6.5], [6.0515, 3.2909, 7.1581], [8.3311, 5.4849, 7.1581], [15.64, -1.0969, 8.4742], [8.3311, 3.2909, 8.4742], [7.1913, 1.097, 9.1323], [11.9856, 1.097, 6.5], [10.8458, 3.2909, 7.1581], [3.5369, -1.097, 7.1581], [10.8458, 5.4849, 8.4742], [13.1254, 3.2909, 8.4742], [11.9856, 1.097, 9.1323], [16.7798, 1.097, 6.5], [6.0515, -3.291, 7.1581], [8.3311, -1.0969, 7.1581], [6.0515, -1.097, 8.4742], [8.3311, -3.291, 8.4742], [16.7798, 1.097, 9.1323], [9.5885, -5.4848, 7.8162], [13.1842, -1.0969, 9.8921], [10.7871, -3.291, 9.8921], [4.7942, 1.097, 7.8162], [8.3899, 5.4849, 9.8921], [5.9928, 3.2909, 9.8921], [9.5885, 1.097, 7.8162], [3.5957, -1.097, 9.8921], [10.7871, 3.2909, 9.8921], [14.3827, 1.097, 7.8162], [8.3899, -1.097, 9.8921], [5.9928, -3.291, 9.8921], [9.5963, -5.4865, 10.5435], [13.2368, -3.2819, 11.3348], [10.7395, -1.1086, 11.3347], [13.2651, -1.0963, 12.6595], [10.7345, -3.2886, 12.7662], [9.5694, -5.4648, 13.1082], [2.3193, 1.1493, 14.7025], [8.4393, -1.014, 15.3024], [4.7934, 1.103, 10.5545], [8.4525, 3.2881, 11.3289], [15.5203, -1.1125, 11.3323], [8.4473, 5.4743, 12.6161], [5.925, 3.266, 12.7453], [4.7777, 1.0764, 13.1373], [7.1237, 1.1125, 14.7245], [13.1716, -1.113, 15.3913], [9.5523, -5.5216, 15.6432], [9.5991, 1.0947, 10.5554], [13.2414, 3.287, 11.3166], [10.7292, 5.4657, 11.3303], [3.6467, -1.0879, 12.5996], [10.7268, 3.283, 12.7538], [9.5873, 1.0954, 13.1306], [12.0184, 1.1049, 14.8015], [8.4451, 5.4857, 15.3439], [4.7739, 1.1106, 15.6177], [14.3817, 1.0979, 10.5708], [8.4533, -3.2819, 11.3299], [5.9459, -1.1019, 11.3181], [8.4478, -1.0987, 12.6216], [5.9477, -3.2872, 12.6512], [14.4108, 1.1165, 13.1746], [16.8605, 0.9944, 14.5995], [3.5916, -0.9792, 15.2871], [9.5992, 1.1144, 15.5858], [14.9106, 0.0674, 16.4243], [15.0231, 2.3072, 15.4464], [2.3782, 1.103, 11.9487], [10.8052, -1.0323, 14.0273], [13.1538, -3.339, 14.0303], [7.183, 1.0973, 11.9585], [15.6074, -1.088, 14.0593], [8.3787, 3.2407, 14.0264], [11.9955, 1.088, 11.9825], [10.7887, 5.5639, 14.009], [13.1848, 3.3181, 14.0371], [16.7805, 1.0984, 11.9152], [6.0011, -1.0892, 14.0263], [8.3062, -3.3107, 14.053]]}}}}, "for reference, copper's adatom on (111), calculated alike": {"migration barrier, eV": {"r²SCAN": 0.05, "PBEsol": 0.05, "RPBE": 0.05}, "activation energy, with its formation, eV": {"r²SCAN": 0.94, "PBEsol": 0.99, "RPBE": 0.75}}, "doubts": ["Some of these results are doubtful; see the notes after them."], "notes_on_the_results": {"doubts": ["In r²SCAN the Si adatom on (10-10) forms for under 0.15 eV, so in equilibrium this face wouldn't stay in this form."]}, "run_times": ["r²SCAN relaxation of the crystal, and its stresses in each functional, in the DFT code (9 atoms): 58 s on 16 vCPUs (AMD EPYC).", "r²SCAN relaxation of the clean face in the DFT code (21 atoms): 22 s on 16 vCPUs (Intel Xeon 6975P-C).", "r²SCAN relaxation, 4 runs (84 to 85 atoms): 68 to 126 s each on 16 vCPUs (AMD EPYC 9755, Intel Xeon, Intel Xeon 6975P-C).", "r²SCAN single point, with a search for lower electronic states, in the DFT code, 6 runs (84 to 85 atoms): 20 to 43 s each on one H100.", "PBEsol single point, with a search for lower electronic states, in the DFT code, 9 runs (84 to 85 atoms): 92 to 385 s each on 16 vCPUs (AMD EPYC, Intel Xeon, Intel Xeon 6975P-C, Intel Xeon Platinum 8488C).", "RPBE single point, with a search for lower electronic states, in the DFT code, 9 runs (84 to 85 atoms): 126 to 320 s each on 16 vCPUs (AMD EPYC 9755, Intel Xeon, Intel Xeon 6975P-C).", "r²SCAN vibrations in the DFT code (84 atoms): 4,112 s on 16 vCPUs (Intel Xeon).", "search for forms and paths on a learned potential (85 atoms): 1,477 s on 16 vCPUs (AMD EPYC).", "r²SCAN single points on proposed structures in the DFT code, 4 runs (85 atoms): 125 to 238 s each on 16 vCPUs (AMD EPYC 9755, Intel Xeon).", "r²SCAN climbing-image elastic band in the DFT code, 9 runs (85 atoms): 20 to 50 s each on one H100.", "r²SCAN single point, with a search for lower electronic states, in the DFT code, 8 runs (85 atoms): 158 to 567 s each on 16 vCPUs (AMD EPYC, Intel Xeon 6975P-C).", "r²SCAN vibrations, for some of the atoms, in the DFT code, 10 runs (85 atoms): 1,608 to 7,178 s each on 16 vCPUs (AMD EPYC, AMD EPYC 9755, Intel Xeon, Intel Xeon 6975P-C).", "r²SCAN vibrations, for some of the atoms, in the DFT code, 6 runs (85 atoms): 63 to 80 s each on one H100.", "search for forms and paths on a learned potential, 2 runs (85 atoms): 1,183 to 1,606 s each on 32 vCPUs (AMD EPYC).", "r²SCAN single points on proposed structures in the DFT code, 4 runs (85 atoms): 8 to 24 s each on one H100.", "r²SCAN relaxation, 5 runs (84 to 85 atoms): 11 to 16 s each on one H100.", "PBEsol single point, with a search for lower electronic states, in the DFT code, 5 runs (85 atoms): 13 to 26 s each on one H100.", "RPBE single point, with a search for lower electronic states, in the DFT code, 5 runs (85 atoms): 13 to 19 s each on one H100."]}